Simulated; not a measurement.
{"formula": "CdVO3", "space_group": "Pnma", "property": "lattice thermal conductivity", "of": {"temperature_K": 300}, "method": {"name": "the phonons' Boltzmann equation with three-phonon, four-phonon and isotope scattering but none by spins, and wave-like tunnelling between branches, on forces from r²SCAN+U", "program": "The DFT code, phono3py 4.13 and FourPhonon 1.3, with our own scripts for the force constants", "known_error": "In our test of r²SCAN near 300 K on 44 crystals that are bonded in three dimensions, it lay typically 13% above single crystals' measured values and 50% above polycrystals', and one in ten was off by a factor of 2. None of those was a metal or a magnet, or held hydrogen."}, "notes": ["The conductivity is a mean over directions, for the perfect lattice as it is at 0 K, whether or not that survives to this temperature.", "The force constants were fitted to the forces in 70 randomly displaced supercells, with Born charges found by perturbation theory with PBEsol+U, on the crystal as relaxed in that, with a U of 2.4 eV on V.", "The forces are those of the ferromagnetic state that was calculated, at 0 K. Heat that the spins carry is left out, and so is their scattering of phonons. That scattering would lower the lattice's part, above all where the spins are disordered. In our test at 300 K, MnF₂, MnO and MnTe, and NiO and Fe₂O₃ with a U, came out at 0.7 to 1.4 times their measured conductivities, but Cr₂O₃ at 3.4 times.", "The strongest bonds set the cubic forces' share, which says little of a loosely held atom.", "The carriers' medians are weighted by the heat that each mode carries, and that of the free path needn't be the product of the other two. These medians follow whichever modes still carry the heat, so more scattering can raise them.", "The carriers' speed along a direction is only its part that way, and the figures that name no direction are of the mean.", "Branches are counted from the lowest at each wavevector.", "The phonons' mesh has 351 wavevectors, and a listed mode's share of the heat is that of all its equivalent wavevectors together. The modes nearest Γ also stand for the longer waves that the mesh misses, so their shares, and those of the lowest frequencies, depend on the mesh.", "Tunnelling between branches is in the conductivity, and is left out of the shares of the heat and of the medians.", "The heat capacity and the diffusivity too are the vibrations' alone.", "Wavevectors q are in the reciprocal axes of the conventional cell.", "The remaining notes are on the crystal's structure and ground state.", "r²SCAN+U can choose the wrong magnetic order, or give one to a crystal that really has none.", "A U can give moments to a compound with one d electron that really has none, as it does the metal SrVO₃, and VO₂, whose ions really pair."], "structure": {"cell": {"a": 14.31, "b": 3.574, "c": 5.254}, "sites": [["Cd", "4c", 0.1802, 0.25, 0.127], ["V", "4c", 0.4186, 0.25, 0.0807], ["O", "4c", 0.056, 0.25, 0.4556], ["O", "4c", 0.3071, 0.25, 0.8874], ["O", "4c", 0.3889, 0.25, 0.3878]], "relaxed_in": "r²SCAN+U (U = 1 eV on V)", "starting_structure": "a measured one from the Crystallography Open Database"}, "values": {"conductivity_W_per_m_K": 3.5, "conductivity_by_axis_W_per_m_K": {"a": 2.8, "b": 5.3, "c": 2.5}, "isotopically_pure_conductivity_W_per_m_K": 3.5, "conductivity_in_100_nm_grains_W_per_m_K": 2.5, "conductivity_by_axis_within_one_100_nm_grain_W_per_m_K": {"a": 1.7, "b": 4.0, "c": 1.9}, "frequency_below_which_heat_is_carried_in_100_nm_grains_cm-1": {"50%": 66, "90%": 451}, "percent_of_heat_by_the_lowest_three_branches_in_100_nm_grains": 42, "lattice_thermal_diffusivity_mm2_per_s": 1.5, "isochoric_heat_capacity_MJ_per_m3_K": 2.37, "heat_carriers": {"median_free_path_nm": 25, "median_speed_km_per_s": 2.3, "median_lifetime_ps": 9.6, "percent_of_heat_capacity_that_carries_half_the_heat": 0.87}, "heat_carriers_along_the_best_direction": {"median_speed_km_per_s": 1.9, "median_lifetime_ps": 5.0, "percent_of_heat_capacity_that_carries_half_the_heat": 1.5}, "heat_carriers_along_the_worst_direction": {"median_speed_km_per_s": 1.6, "median_lifetime_ps": 10, "percent_of_heat_capacity_that_carries_half_the_heat": 0.48}, "frequency_below_which_heat_is_carried_cm-1": {"50%": 50, "90%": 357}, "percent_of_heat_by_frequency_cm-1": {"0 to 100": 74, "100 to 200": 11, "200 to 300": 3, "300 to 400": 4, "400 to 500": 2, "500 to 600": 3, "over 600": 3}, "percent_of_heat_by_branch": {"1": 18, "2": 27, "3": 12, "4": 5, "5": 7, "6": 2, "7 to 60": 29}, "modes_that_carry_the_most_heat": [{"branch": 2, "at": "q = (1/3, 0, 0)", "equivalent_wavevectors": 2, "frequency_cm-1": 21, "speed_km_per_s": 2.6, "lifetime_ps": 130, "percent_of_heat": 5.2}, {"branch": 2, "at": "q = (0, 1/13, 0)", "equivalent_wavevectors": 2, "frequency_cm-1": 21, "speed_km_per_s": 3.0, "lifetime_ps": 110, "percent_of_heat": 5.0}, {"branch": 1, "at": "q = (1/3, 0, 1/9)", "equivalent_wavevectors": 4, "frequency_cm-1": 24, "speed_km_per_s": 2.2, "lifetime_ps": 65, "percent_of_heat": 2.9}, {"branch": 3, "at": "q = (0, 1/13, 0)", "equivalent_wavevectors": 2, "frequency_cm-1": 42, "speed_km_per_s": 5.4, "lifetime_ps": 20, "percent_of_heat": 2.8}, {"branch": 1, "at": "q = (1/3, 1/13, 0)", "equivalent_wavevectors": 4, "frequency_cm-1": 24, "speed_km_per_s": 2.3, "lifetime_ps": 54, "percent_of_heat": 2.6}, {"branch": 2, "at": "q = (1/3, 1/13, 1/9)", "equivalent_wavevectors": 8, "frequency_cm-1": 31, "speed_km_per_s": 2.7, "lifetime_ps": 21, "percent_of_heat": 2.4}, {"branch": 2, "at": "q = (0, 0, 1/9)", "equivalent_wavevectors": 2, "frequency_cm-1": 18, "speed_km_per_s": 2.5, "lifetime_ps": 72, "percent_of_heat": 2.2}, {"branch": 2, "at": "q = (0, 1/13, 1/9)", "equivalent_wavevectors": 4, "frequency_cm-1": 27, "speed_km_per_s": 2.7, "lifetime_ps": 36, "percent_of_heat": 2.2}], "heat_capacity_weighted_anharmonic_linewidth_percent_of_frequency": 2.8, "cubic_forces_at_classical_thermal_displacements_percent_of_harmonic": 16, "four_phonon_percent_of_heat_carrying_phonons_scattering": 10, "tunnelling_percent_of_conductivity": 7}, "ground_state": {"method": "r²SCAN+U", "program": "dft", "energy_above_hull_meV_per_atom": 0, "magnetic_order": "ferromagnetic"}, "notes_on_the_results": {"notes": ["The conductivity would be 11% higher without four-phonon scattering, and 1% lower in the relaxation-time approximation.", "Our own correction for the longest sound waves, which phono3py's mesh samples poorly, gives 14% of the conductivity.", "The grains' walls are taken to scatter every phonon. The conductivity in grains includes 0.26 W/(m K) of tunnelling, which was calculated again with the walls' scattering added to the modes' widths. The values by axis within one grain include tunnelling.", "Tunnelling isn't calculated again for the mean values without four-phonon scattering and with one isotope of each element, but is held at 0.26 W/(m K).", "By the fitted force constants, the lowest optical mode at Γ is 48 cm⁻¹, moving the atoms mostly along b, with 56% of its kinetic energy on Cd, 23% on V and 20% on O; and the lowest mode of the waves that double the cell, at q = (1/2, 0, 0), is 29 cm⁻¹, moving the atoms mostly along c, with 56% of its kinetic energy on Cd, 22% on V and 22% on O. Under 40 cm⁻¹ the fit can be off by tens of cm⁻¹, and can hide a weak instability. A mode can be low because its atoms are heavy, so these shares needn't show which atom is held most loosely.", "A separate calculation of its harmonic spectrum, by frozen waves, found no imaginary mode at its own wavevectors."]}, "run_times": {"this_property": ["Drawing of randomly displaced supercells: 2 s on 4 vCPUs (AMD EPYC).", "r²SCAN+U single point, 74 runs (spin-polarised): from 36 s (60 atoms, 12 k-points) to 2.2 min (100 atoms, 12 k-points) on 16 vCPUs (AMD EPYC), summing to 90 min.", "PBEsol+U single point, 5 runs (20 atoms, spin-polarised): from 8 s (24 k-points, light settings) to 27 s (140 k-points) on 4 vCPUs (AMD EPYC), summing to 65 s.", "PBEsol+U search for the lowest filling of the orbitals, 2 runs (20 atoms, 12 k-points, spin-polarised, light settings): 7 to 9 s each on 4 vCPUs (AMD EPYC).", "PBEsol+U relaxation (20 atoms, 40 k-points, spin-polarised, 7 steps): 17 s on 16 vCPUs (AMD EPYC).", "PBEsol+U single point with band energies, 2 runs (20 atoms, 140 k-points, spin-polarised): 11 s (bands at 9 k-points) and 21 s (bands at 53 k-points) on 16 vCPUs (AMD EPYC).", "PBEsol+U DFPT permittivity and Born charges with their ground state (20 atoms, 100 k-points, further k-points of its own for the field's response, spin-polarised): 1.7 min on 16 vCPUs (AMD EPYC).", "phono3py and FourPhonon, phonon Boltzmann transport with three-phonon scattering and randomly sampled four-phonon processes, after a fit of force constants to given forces (20 atoms, 351 three-phonon q-points): 6.1 min on 16 vCPUs (AMD EPYC).", "Together these used 26 vCPU-hours."]}}